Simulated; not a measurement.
{"formula": "YAu2", "space_group": "I4/mmm", "property": "relaxed structure and ground state", "method": {"name": "vdW-DF3-opt2", "program": "VASP 6.6.1", "in_general": "The crystal is relaxed with density functional theory in VASP, a plane-wave PAW code, using vdW-DF3-opt2, a nonlocal van der Waals functional, with spin. DFT starts from a learned potential's guess (PET-MAD or PET-OMat) where that lies near the starting structure, and from the starting structure too where the guess goes far. A few collinear magnetic orders are tried wherever a moment survives, and the relaxation keeps the starting symmetry unless such an order lowers it. All this is at 0 K, for perfectly ordered crystals, without zero-point energy, spin–orbit coupling or a Hubbard U. VASP gives the energies, forces and stresses, and our own optimiser moves the atoms and the cell, with the stress corrected for the finite cutoff."}, "structure": {"cell": {"a": 3.713, "c": 8.996}, "sites": [["Y", "2a", 0, 0, 0], ["Au", "4e", 0, 0, 0.3347]], "relaxed_in": "vdW-DF3-opt2", "starting_structure": "a calculated one from the Materials Project", "before_relaxation": {"space_group": "I4/mmm", "cell": {"a": 3.723, "c": 9.031}, "sites": [["Y", "2a", 0, 0, 0], ["Au", "4e", 0, 0, 0.3349]]}}, "values": {"volume_Å3_per_atom": 20.67, "density_g_per_cm3": 12.93, "formation_energy_eV_per_atom": -0.918, "band_gap_eV": 0.0, "magnetic_order": "none"}, "notes_on_the_results": {"notes": ["Relaxed YAu₂: space group I4/mmm, 3 atoms in the primitive cell, 20.67 Å³ per atom, 12.93 g/cm³", "Neighbours: Y has 10 Au (2 at 3.01 and 8 at 3.02 Å). Au has 5 Au (1 at 2.97 and 4 at 3.04 Å) and 5 Y (1 at 3.01 and 4 at 3.02 Å). The shortest Y–Y distance is 3.71 Å.", "Formation energy: −0.918 eV per atom, from hcp Y (space group P6_3/mmc) and fcc Au (space group Fm-3m).", "Magnetism: no moments. No lower state came from starting with parallel spins.", "Band gap (vdW-DF3-opt2): none, so it is a metal. The density of states at the Fermi level, averaged over about 0.1 eV, is 0.38 per eV per atom."]}, "run_times": {"this_calculation": ["VASP, vdW-DF3-opt2 single point, 3 runs (3 atoms, light settings): from 25 s (400 k-points) to 47 s (400 k-points, spin-polarised) on 16 vCPUs (AMD EPYC), summing to 1.7 min.", "The learned potential PET-OMat, finite-difference Hessian to precondition DFT's relaxation, 2 runs (3 atoms): 8 s each on 4 vCPUs (AMD EPYC).", "VASP, vdW-DF3-opt2 relaxation, 2 runs (3 atoms, 3 steps): 78 s (288 k-points) and 3.7 min (1,728 k-points) on 16 vCPUs (AMD EPYC).", "VASP, vdW-DF3-opt2 single point with band energies (3 atoms, 864 k-points, bands at 153 k-points): 62 s on 16 vCPUs (AMD EPYC).", "Together these used 2.1 vCPU-hours."]}}